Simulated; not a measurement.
{"formula": "Sc4MnAl3", "space_group": "Pmmm", "property": "magnetocrystalline anisotropy and orbital moments", "method": {"name": "r²SCAN with spin–orbit coupling, in the projected form, by second variation, summed by tetrahedra", "program": "dft", "known_error": "On 20 ferromagnetic metals in our tests, given their measured structures and orders, it had the measured easy direction for 16 and the anisotropy constant within a factor of two for 10, but another order can reverse its sign. r²SCAN has no unique form for spins that can tilt. On 60 random magnets with small cells, in the DFT code but with smearing, older PAW data and coarser k-meshes, the spin–orbit part in its multicollinear form, which we trust less, differed from the projected form's by a median of 21%, and had the other sign for 6. In the projected form, second variation came within 10% of self-consistent runs for 56 of the 58 of those that had both."}, "notes": ["The anisotropy is for 0 K, and includes the dipolar energy. We haven't tested the orbital moments against measurements.", "An element's sites are numbered as they come in the structure.", "The remaining notes are on the crystal's structure and ground state.", "r²SCAN can give a metal moments that are too large, or that the real one lacks, and can choose the wrong order."], "caution": "The crystal's structure or ground state is in some doubt; see the notes after the results.", "structure": {"cell": {"a": 3.373, "b": 4.789, "c": 9.571}, "sites": [["Sc", "1a", 0, 0, 0], ["Sc", "1c", 0, 0, 0.5], ["Sc", "2r", 0, 0.5, 0.247], ["Mn", "1f", 0.5, 0.5, 0], ["Al", "1h", 0.5, 0.5, 0.5], ["Al", "2s", 0.5, 0, 0.2477]], "relaxed_in": "r²SCAN", "starting_structure": "a calculated one from the Alexandria database"}, "values": {"anisotropy_constant_MJ_per_m3": 0.056, "anisotropy_energy_meV_per_magnetic_atom": 0.054, "easy_axis": "b", "hard_axis": "a", "direction_is_clear_of_the_k_point_error": true, "orbital_moments_μB": {"spins along b": {"Mn": 0.014}, "spins along c": {"Mn": 0.012}}}, "ground_state": {"method": "r²SCAN", "program": "dft", "energy_above_hull_meV_per_atom": 33, "magnetic_order": "antiferromagnetic", "kind_of_order_is_decided_in_this_method": false}, "notes_on_the_results": {"notes": ["In the calculated order, spins are parallel out to 8.27 Å, and opposed in half of the Mn–Mn pairs at 9.57 Å and in none at 10.12 Å. The real crystal's pattern can be another.", "Spin–orbit coupling is added to the collinear state by second variation. In r²SCAN the spin moments within atomic spheres are Sc1 ±0.24, Sc3 ±0.21, Mn ±3.90 μB.", "The easiest direction is b. Spins along c cost 0.054 meV per magnetic atom more, and along a, the hardest, 0.091. The barrier between the first two is K = 0.056 MJ/m³, to within about 0.004 from the k-points and how they are summed.", "In meV per magnetic atom, the energy along c less that along b is made of +0.013 from spin–orbit coupling in second variation with smearing, −0.007 from removing the smearing and +0.047 from the dipolar fields between the atoms (without a sample's shape). Half the change in each element's spin–orbit energy is Sc −0.008, Mn +0.024, Al −0.002. That splits what two elements cause together equally between them, and would add up to the first part if second order were exact. The shares leave out what removing the smearing adds, so they are at best a rough guide to which element causes the anisotropy.", "Orbital moments are means over a site's atoms, projected on orthogonalised (Löwdin) atomic orbitals, in second variation, and positive where parallel to the atom's spin.", "The dipolar part is summed over the spin density of the run without spin–orbit coupling. It leaves out each atom's field on itself, taking an atom to be all the points that lie nearest to it. With touching spheres as the atoms, it would be +0.048 meV per magnetic atom, in place of +0.047.", "In its projected form, r²SCAN sees the spin density only along the direction that is being tested, so a tilt of the spins away from that direction has no exchange field.", "The finest k-mesh has 1,344 points. The directions' energies are summed on it by tetrahedra, which have no smearing but converge more slowly with the k-mesh. The density, the spin and orbital moments and the elements' shares have a Gaussian smearing of 0.1 eV. The PAW data and the cutoff, of 528 eV, are the defaults of the DFT code.", "The remaining notes are on the crystal's structure and ground state.", "The magnetic order is undecided, since the lowest states are too close to rank with confidence."]}, "run_times": {"this_property": ["r²SCAN single point (16 atoms, 168 k-points, spin-polarised): 26 s on 8 vCPUs (Intel Xeon).", "NumPy and SciPy, dipolar sum over the spin density: 8 s on 8 vCPUs (Intel Xeon).", "r²SCAN single point with force-theorem magnetic anisotropy, continued from the converged state (16 atoms, 168 k-points, 1,344-point k-mesh for the non-self-consistent bands, spin-polarised): 4.1 min on 8 vCPUs (Intel Xeon).", "Together these used 37 vCPU-minutes."]}}